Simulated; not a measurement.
{"material": "YMgAg", "space_group": "P-62m (189)", "method": "Plane-wave PAW DFT in our DFT code, on a perfect, fully ordered crystal, which may really be disordered, or stable only at another pressure or temperature. The main method, r²SCAN, relaxed it at 0 K within its space group, and searched its primitive cell for a lower electronic or magnetic state. Its Fermi surface is in r²SCAN, PBEsol, LAK (the meta-GGA of Lebeda, Aschebrock and Kümmel), HSE06 and r²SCAN with spin–orbit coupling, all from that structure and any moments, with no further search. Spin–orbit coupling is left out unless it's named. The interpolated bands were cut into sheets at a row of energies, for a thermal mean at 295 K, and Chambers's formula was summed over the electrons' semiclassical orbits on them, without magnetic breakdown. Except in any section on phonons, the scattering isn't calculated. Every state is assumed to have either the same mean free path λ or the same relaxation time, whose size then cancels from the weak-field Hall coefficient. In r²SCAN, LAK and r²SCAN with spin–orbit coupling the sheets are the program's coarser ones, since the run with the usual ones failed. The Hall tensors for assumed scattering in r²SCAN, LAK and r²SCAN with spin–orbit coupling, at 295 K, and any bands' parts of them, come instead from further runs, in which our own code summed the weak-field limit of Chambers's formula over the sheets' triangles, with no orbits. Those sheets were cut at the usual accuracy, though in LAK and r²SCAN with spin–orbit coupling without the program's optional refinement.", "definitions": "The Hall tensor R is that of E = (R B) × J, and is negative for electrons. Its mean is a third of its trace. The Hall density is 1/|eR|, from that mean, and counts the carriers only for a single round pocket. ρλ is the resistivity times an equal path, and its mean is that of the mean conductivity. The Hall mobility is the size of the mean R over the mean resistivity, so in an anisotropic metal it mixes directions. It's left out where the anisotropy is extreme, or puts it above the mobility for every choice of axes. The ballistic conductance is per area of the named plane. x lies along a, y in the plane of a and b, and z at right angles to both.", "tests": "Our tests, as shares of a Hall tensor's largest component (or of 0.5e-10 m³/C, if that is more), for assumed scattering: in the main method, finer meshes and sheets moved about 4,000 metals' tensors at 0 K by a median 0.3%, about one in 100 by over 10%, and the worst by 56%. Our own sum over the triangles stands in for the orbits where the usual sheets failed, where ρλ differs over tenfold between directions, or where the tensors at 0 and 295 K lie very far apart. In PBEsol, VASP with BoltzTraP2 repeated 131 cells of up to 8 atoms within a median 2.5% for equal paths and 5% for equal times, though a tenth were over about 20% off, and the worst 73%. The finer settings moved the mean transverse magnetoresistance at 100 T nm by a median 0.3% of itself and up to 20%, where it's over 0.001%. HSE06's k-mesh is twice as coarse as the others', and neither it nor the phonons' meshes were tested.", "lab_check": "Our Hall coefficients missed their lab check, which was fixed beforehand for equal paths. In 15 nonmagnetic compounds at room temperature, two of them silicides and none an aluminide, the main method's differed from the measured ones by a median 59%, with one sign wrong, and 5 of 14 elements' signs were wrong too. For equal times the compounds' differed by 57%, with no sign wrong. With the phonons' own scattering they differed by 39%, with no sign wrong, in the 14 that gave a value. Most of the measurements are of films or were read off figures, and three doubtful ones were left out. Other studies of three of our worst misses, which we looked for only afterwards, differ from those used by up to tenfold and lie nearer to ours, so these figures may overstate our errors up to twofold.", "series": ["Crystals in P-62m with 3 Mg, 3 Y and 1+2 X in the primitive cell: Hall coefficients"], "doubts": ["Some of these results are doubtful; see the notes after them."], "with_the_phonons'_scattering": "Its phonons weren't calculated, so its stability is unchecked too.", "Hall_coefficient_at_295_K_for_assumed_scattering_1e-10_m3_C": {"r²SCAN": {"equal_mean_free_paths": {"field along a": 1.47, "field along c": 5.55, "mean": 2.83}, "equal_relaxation_times": {"field along a": 3.85, "field along c": 7.45, "mean": 5.05}}, "PBEsol": {"equal_mean_free_paths": {"field along a": 2.18, "field along c": 10.4, "mean": 4.93}, "equal_relaxation_times": {"field along a": 4.18, "field along c": 11.1, "mean": 6.5}}, "LAK": {"equal_mean_free_paths": {"field along a": 1.4, "field along c": 4.18, "mean": 2.33}, "equal_relaxation_times": {"field along a": 3.6, "field along c": 6.0, "mean": 4.4}}, "HSE06": {"equal_mean_free_paths": {"field along a": 1.46, "field along c": 4.04, "mean": 2.32}, "equal_relaxation_times": {"field along a": 3.47, "field along c": 5.74, "mean": 4.23}}, "r²SCAN with spin–orbit coupling": {"equal_mean_free_paths": {"field along a": 1.59, "field along c": 5.34, "mean": 2.84}, "equal_relaxation_times": {"field along a": 3.9, "field along c": 7.58, "mean": 5.13}}}, "its_mean_for_equal_paths": {"sign": "All 5 methods with a value have it positive, though they share that assumption.", "range_across_methods_1e-10_m3_C": 2.61, "as_percent_of_their_mean_size": 86.0}, "from_that_mean": {"r²SCAN": {"sign": "as of holes", "Hall_density_1e22_per_cm3": 2.2, "Hall_density_per_atom": 0.518, "Hall_mobility_for_each_nm_of_path_cm2_V_s": 1.91}, "PBEsol": {"sign": "as of holes", "Hall_density_1e22_per_cm3": 1.27, "Hall_density_per_atom": 0.297, "Hall_mobility_for_each_nm_of_path_cm2_V_s": 3.07}, "LAK": {"sign": "as of holes", "Hall_density_1e22_per_cm3": 2.68, "Hall_density_per_atom": 0.629, "Hall_mobility_for_each_nm_of_path_cm2_V_s": 1.63}, "HSE06": {"sign": "as of holes", "Hall_density_1e22_per_cm3": 2.69, "Hall_density_per_atom": 0.632, "Hall_mobility_for_each_nm_of_path_cm2_V_s": 1.63}, "r²SCAN with spin–orbit coupling": {"sign": "as of holes", "Hall_density_1e22_per_cm3": 2.2, "Hall_density_per_atom": 0.516, "Hall_mobility_for_each_nm_of_path_cm2_V_s": 1.9}}, "by_band_in_r²SCAN_for_equal_paths": {"about": "The bands near the Fermi level, upwards in energy, but for those with next to no part. Two that a screw axis sticks together on a face of the zone count as one.", "bands": [{"percent_of_the_conductivity": 9.1, "part_of_the_mean_Hall_coefficient_1e-10_m3_C": 1.76}, {"percent_of_the_conductivity": 29.3, "part_of_the_mean_Hall_coefficient_1e-10_m3_C": 1.78}, {"percent_of_the_conductivity": 20.3, "part_of_the_mean_Hall_coefficient_1e-10_m3_C": 0.261}, {"percent_of_the_conductivity": 17.0, "part_of_the_mean_Hall_coefficient_1e-10_m3_C": -0.037}, {"percent_of_the_conductivity": 15.3, "part_of_the_mean_Hall_coefficient_1e-10_m3_C": 0.003}, {"percent_of_the_conductivity": 9.0, "part_of_the_mean_Hall_coefficient_1e-10_m3_C": -0.936}]}, "magnetoresistance": {"about": "The rise of the resistivity in a field, in % and to no finer than 0.001, for equal paths. It depends only on the field times the path. A mean is over fields and currents along x, y and z. These values have no lab check.", "transverse_mean": {"r²SCAN": {"100 T nm": 1.9, "1000 T nm": 44.0}, "PBEsol": {"100 T nm": 1.6, "1000 T nm": 42.0}, "LAK": {"100 T nm": 2.1, "1000 T nm": 46.0}, "HSE06": {"100 T nm": 2.0, "1000 T nm": 43.0}, "r²SCAN with spin–orbit coupling": {"100 T nm": 1.8, "1000 T nm": 43.0}}, "longitudinal_mean": {"r²SCAN": {"100 T nm": 1.1, "1000 T nm": 19.0}, "PBEsol": {"100 T nm": 0.94, "1000 T nm": 18.0}, "LAK": {"100 T nm": 1.2, "1000 T nm": 20.0}, "HSE06": {"100 T nm": 1.1, "1000 T nm": 18.0}, "r²SCAN with spin–orbit coupling": {"100 T nm": 0.99, "1000 T nm": 18.0}}, "in_r²SCAN_at_100_T_nm": {"field along x": {"current along x": 1.5, "current along y": 3.6, "current along z": 0.91}, "field along y": {"current along x": 3.6, "current along y": 1.5, "current along z": 0.92}, "field along z": {"current along x": 1.1, "current along y": 1.1, "current along z": 0.18}}}, "Fermi_surface": {"r²SCAN": {"rho_lambda_1e-16_ohm_m2": {"along a": 21.7, "along c": 9.03, "mean": 14.8}, "mean_speed_1e5_m_s": 4.48, "ballistic_conductance_1e15_S_m2": {"(0001)": 0.638, "(10-10)": 0.361, "(11-20)": 0.363, "(10-11)": 0.624}}, "PBEsol": {"rho_lambda_1e-16_ohm_m2": {"along a": 24.7, "along c": 9.42, "mean": 16.0}, "mean_speed_1e5_m_s": 4.05, "ballistic_conductance_1e15_S_m2": {"(0001)": 0.609, "(10-10)": 0.324, "(11-20)": 0.327, "(10-11)": 0.586}}, "LAK": {"rho_lambda_1e-16_ohm_m2": {"along a": 20.5, "along c": 8.92, "mean": 14.3}, "mean_speed_1e5_m_s": 4.6, "ballistic_conductance_1e15_S_m2": {"(0001)": 0.649, "(10-10)": 0.384, "(11-20)": 0.384, "(10-11)": 0.639}}, "HSE06": {"rho_lambda_1e-16_ohm_m2": {"along a": 20.7, "along c": 8.75, "mean": 14.2}, "mean_speed_1e5_m_s": 5.23, "ballistic_conductance_1e15_S_m2": {"(0001)": 0.656, "(10-10)": 0.378, "(11-20)": 0.38, "(10-11)": 0.647}}, "r²SCAN with spin–orbit coupling": {"rho_lambda_1e-16_ohm_m2": {"along a": 22.3, "along c": 9.05, "mean": 15.0}, "mean_speed_1e5_m_s": 4.46, "ballistic_conductance_1e15_S_m2": {"(0001)": 0.635, "(10-10)": 0.354, "(11-20)": 0.357, "(10-11)": 0.619}}}, "at_0_K": {"Hall_coefficient_1e-10_m3_C": {"r²SCAN": {"equal_mean_free_paths": {"field along a": 1.41, "field along c": 4.83, "mean": 2.55}, "equal_relaxation_times": {"field along a": 3.92, "field along c": 7.41, "mean": 5.08}}}, "largest_change_of_a_component_with_finer_meshes_and_sheets_in_r²SCAN": {"equal_mean_free_paths": {"1e-10_m3_C": 0.015, "percent_of_the_largest_component": 0.3}, "equal_relaxation_times": {"1e-10_m3_C": 0.027, "percent_of_the_largest_component": 0.4}}}, "copper_calculated_likewise": {"Hall_coefficient_at_295_K_1e-10_m3_C": {"with_the_phonons'_scattering": {"r²SCAN": -0.399, "PBEsol": -0.389, "RPBE": -0.477}, "equal_mean_free_paths": {"r²SCAN": -0.357, "PBEsol": -0.358, "LAK": -0.35, "HSE06": -0.375}, "equal_relaxation_times": {"r²SCAN": -0.452, "PBEsol": -0.453, "LAK": -0.444, "HSE06": -0.472}}, "transverse_magnetoresistance_at_100_T_nm_percent": {"r²SCAN": 0.027, "PBEsol": 0.027, "LAK": 0.027, "HSE06": 0.028}}, "structure_in_r²SCAN": {"conventional_cell": {"lengths_A": [7.6633, 7.6633, 4.1552], "angles_deg": [90.0, 90.0, 120.0]}, "primitive_vectors_A": [[7.6633, 0.0, 0.0], [-3.8317, 6.6366, 0.0], [0.0, 0.0, 4.1552]], "fractional_sites": [["Y", 0.4132, 0.0, 0.0], ["Y", 0.0, 0.4132, 0.0], ["Y", 0.5868, 0.5868, 0.0], ["Mg", 0.7555, 0.0, 0.5], ["Mg", 0.0, 0.7555, 0.5], ["Mg", 0.2445, 0.2445, 0.5], ["Ag", 0.0, 0.0, 0.0], ["Ag", 0.3333, 0.6667, 0.5], ["Ag", 0.6667, 0.3333, 0.5]]}, "notes_on_the_results": {"doubts": ["In HSE06 the program warned of a possible lower state, with a gap or unpaired spins, though true metals can get that warning too. None was searched for.", "In r²SCAN its ρλ differs 2.4-fold between directions, so a polycrystal's Hall coefficient can lie far from this mean."]}, "run_times": ["r²SCAN relaxation of the crystal, with a search for lower electronic states, in our DFT code (9 atoms): 117 s on 32 vCPUs (AMD EPYC).", "r²SCAN Fermi sheets at 295 K, with their orbits in a magnetic field, in our DFT code, in which at least one calculation stopped for want of memory: 107 s on 16 vCPUs (Intel Xeon).", "r²SCAN Fermi sheets at 295 K, with their orbits in a magnetic field, in our DFT code (9 atoms): 63 s on 16 vCPUs (Intel Xeon).", "r²SCAN Fermi sheets at 0 K, with their orbits in a magnetic field, in our DFT code, 2 runs (9 atoms): 34 to 54 s each on 16 vCPUs (Intel Xeon).", "PBEsol Fermi sheets at 295 K, with their orbits in a magnetic field, in our DFT code (9 atoms): 231 s on 16 vCPUs (Intel Xeon).", "LAK Fermi sheets at 295 K, with their orbits in a magnetic field, in our DFT code, in which at least one calculation stopped for want of memory: 121 s on 16 vCPUs (Intel Xeon).", "LAK Fermi sheets at 295 K, with their orbits in a magnetic field, in our DFT code (9 atoms): 36 s on 16 vCPUs (Intel Xeon).", "HSE06 Fermi sheets at 295 K, with their orbits in a magnetic field, in our DFT code (9 atoms): 323 s on 16 vCPUs (Intel Xeon).", "r²SCAN with spin–orbit coupling Fermi sheets at 295 K, with their orbits in a magnetic field, in our DFT code, in which at least one calculation stopped for want of memory: 303 s on 16 vCPUs (Intel Xeon).", "r²SCAN with spin–orbit coupling Fermi sheets at 295 K, with their orbits in a magnetic field, in our DFT code (9 atoms): 65 s on 16 vCPUs (AMD EPYC).", "r²SCAN Fermi sheets at 295 K, for the sum over their triangles, in our DFT code (9 atoms): 331 s on 16 vCPUs (Intel Xeon).", "LAK Fermi sheets at 295 K, for the sum over their triangles, in our DFT code (9 atoms): 74 s on 16 vCPUs (Intel Xeon).", "r²SCAN with spin–orbit coupling Fermi sheets at 295 K, for the sum over their triangles, in our DFT code (9 atoms): 78 s on 16 vCPUs (AMD EPYC)."]}